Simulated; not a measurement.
{"formula": "LaSc2Zn", "space_group": "P4/mmm", "property": "relaxed structure and formation energy", "method": {"name": "r²SCAN", "program": "dft", "known_error": "On alloys and other crystals with few anions or none in our tests, it missed measured formation enthalpies by 0.05 eV per atom and volumes by 1.5% on average. Its competing phases and elements may have used any of our builds. Put on one zero, their energies agreed within 0.13 meV per atom in nine of ten, but about one magnetic run in fifty ended in another state."}, "notes": ["A learned potential took the relaxation's first steps, and DFT finished it. No distortion of lower symmetry was looked for, except any that an order of spins or orbitals brings, so the crystal may be unstable against one.", "The hull is built from a list of measured and predicted phases of these elements, in the same method. Most of those were relaxed by a learned potential and then loosely by DFT, which in a few left the potential's cell as it was.", "In our tests the cohesive energies of 22 transition metals missed by 0.4 eV per atom on average, and a compound carries its elements' errors in proportion.", "The states at the Fermi level are averaged over about 0.1 eV.", "The formation energy is relative to double hcp La, hcp Sc (ferromagnetic in r²SCAN, unlike the real metal; the moments lower that metal by about 40 meV per Sc atom) and hcp Zn.", "Our list of phases has no other structure of this formula, so none was compared.", "r²SCAN can give a metal moments that are too large, or that the real one lacks, and can choose the wrong order."], "structure": {"cell": {"a": 3.438, "c": 8.256}, "sites": [["La", "1a", 0, 0, 0], ["Sc", "2h", 0.5, 0.5, 0.306], ["Zn", "1b", 0, 0, 0.5]], "relaxed_in": "r²SCAN", "before_relaxation": {"source": "a calculated one from the Alexandria database", "space_group": "P4/mmm", "cell": {"a": 3.406, "c": 8.479}, "sites": [["La", "1a", 0, 0, 0], ["Sc", "2h", 0.5, 0.5, 0.3081], ["Zn", "1b", 0, 0, 0.5]]}}, "values": {"formation_energy_eV_per_atom": -0.154, "energy_above_hull_meV_per_atom": 68, "cohesive_energy_eV_per_atom": 3.52, "band_gap_eV": 0.0, "states_at_fermi_level_per_eV_per_atom": 0.67, "unenhanced_sommerfeld_coefficient_mJ_per_K2_per_mol_of_atoms": 1.57, "density_g_per_cm3": 5.01, "volume_Å3_per_atom": 24.4, "magnetic_order": "antiferromagnetic", "kind_of_order_is_decided_in_this_method": true, "net_moment_μB_per_formula_unit": 0.0, "dimensions_of_bonding": 3, "is_polar": false, "nearest_neighbours_Å": {"Sc–Zn": 2.91, "La–La": 3.44}, "neighbours": {"La": "4 La at 3.44 Å and 8 Sc at 3.51 Å [cuboctahedron]", "Sc": "4 Zn at 2.91 Å, 5 Sc (1 at 3.20 and 4 at 3.44 Å) and 4 La at 3.51 Å", "Zn": "8 Sc at 2.91 Å [cube]"}, "shortest_distances_of_other_pairs_Å": {"Zn–Zn": 3.44}, "lowest_mixture_of_other_formulas": [{"formula": "Sc2Zn", "space_group": "Pnma", "share_of_atoms": 0.75, "formation_energy_eV_per_atom": -0.295, "structure_is_from": "OQMD"}, {"formula": "La", "share_of_atoms": 0.25}], "energy_above_that_mixture_meV_per_atom": 68}, "run_times": {"relaxation_and_ground_state": ["The learned potential PET-MAD, first guess at the structure, which DFT may not use (4 atoms): 9 s on 4 vCPUs (Intel Xeon).", "r²SCAN single point, 26 runs: from 5 s (4 atoms, 324 k-points, light settings) to 30 s (8 atoms, 192 k-points, spin-polarised, light settings) on 4 vCPUs (AMD EPYC), summing to 5.4 min.", "r²SCAN single point (8 atoms, 1,156 k-points, spin-polarised): 29 s on 16 vCPUs (AMD EPYC).", "r²SCAN relaxation, 2 runs (4 atoms, 384 k-points): 11 s (4 steps) and 11 s (5 steps) on 4 vCPUs (AMD EPYC).", "r²SCAN relaxation, 3 runs: from 14 s (4 atoms, 2,250 k-points, 4 steps) to 26 s (8 atoms, 256 k-points, spin-polarised, 8 steps) on 16 vCPUs (AMD EPYC), summing to 55 s.", "r²SCAN single point with band energies (8 atoms, 1,156 k-points, bands at 126 k-points, spin-polarised): 36 s on 16 vCPUs (AMD EPYC).", "Together these used 56 vCPU-minutes."]}}